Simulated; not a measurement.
{"formula": "Cr(NH3)2F3", "space_group": "C2/m", "property": "effective masses", "method": {"name": "r²SCAN+U+rVV10 without spin–orbit coupling or phonons, as the bare bands' conductivity masses, averaged over each edge's carriers at 300 K", "program": "The DFT code and BoltzTraP2 26.3.1"}, "notes": ["A carrier's mass is the harmonic mean over directions.", "The distance to the next band is the least at one k-point, among the states within 0.1 eV of the edge.", "The masses are averaged over magnetic domains.", "The moments are held in their order, which a real crystal may have lost at 300 K. Another order, even of nearly the same energy, can halve or double a heavy mass.", "Values are capped at 50 mₑ. A heavier mass is only rough, and the interpolation's noise can make it far too light.", "These masses can depend strongly on the U, and with the same U two codes differed by a quarter in one of our tests. Real carriers in such a crystal may hop as small polarons, which are left out.", "The remaining notes are on the crystal's structure and ground state.", "In our tests on oxides, the gap in r²SCAN with a U missed measured ones by 0.5 eV on average, and was about as often too wide as too narrow.", "r²SCAN+U+rVV10 can choose the wrong magnetic order, or give one to a crystal that really has none."], "caution": "Some of these results are doubtful; see the notes after them.", "values": {"electron_mass_mₑ": 1.6, "electron_masses_by_direction_mₑ": {"along b": 0.56, "normal to the bc plane": 19, "along c": "over 50"}, "electron_density_of_states_mass_mₑ": 5.6, "effective_density_of_conduction_states_at_300_K_per_cm3": 3.3e+20, "distance_to_the_next_conduction_band_of_its_spin_eV": 0.73, "hole_mass_mₑ": "over 50", "hole_masses_by_direction_mₑ": {"at 21° from a": "over 50", "along b": "over 50", "at 21° from the normal to the ab plane": "over 50"}, "hole_density_of_states_mass_mₑ": 35, "effective_density_of_valence_states_at_300_K_per_cm3": 5.3e+21, "distance_to_the_next_valence_band_of_its_spin_eV": 0.07}, "structure": {"cell": {"a": 9.836, "b": 3.895, "c": 6.816, "beta": 131.95}, "sites": [["Cr", "2a", 0, 0, 0], ["N", "4i", 0.2819, 0, 0.2866], ["H", "4i", 0.3317, 0, 0.474], ["H", "8j", 0.1613, 0.292, 0.7271], ["F", "2b", 0, 0.5, 0], ["F", "4i", 0.015, 0, 0.738]], "relaxed_in": "r²SCAN+U+rVV10 (U = 1 eV on Cr)", "starting_structure": "a calculated one, made by putting other elements into a structure from the Materials Project or the Crystallography Open Database and relaxing it with the learned potential PET-OMat"}, "ground_state": {"method": "r²SCAN+U+rVV10", "program": "dft", "energy_above_hull_meV_per_atom": 3, "magnetic_order": "antiferromagnetic"}, "notes_on_the_results": {"notes": ["Electrons: 0.56 mₑ along b, 19.4 normal to the bc plane and 55 along c, with a harmonic mean of 1.62. Their density-of-states mass, with all bands and valleys, is 5.56 mₑ. At the edge's own wavevector, the next band of its spin lies 1.09 eV higher. Among the states within 0.1 eV of the edge, that vertical distance falls to about 0.73 eV.", "Holes: 170 mₑ at 21° from a, 380 along b and 490 at 21° from the normal to the ab plane, with a harmonic mean of 280. Their density-of-states mass, with all bands and valleys, is 35.5 mₑ. At the edge's own wavevector, the next band of its spin lies 0.10 eV lower. Among the states within 0.1 eV of the edge, that vertical distance falls to about 0.07 eV.", "The magnetic cell is twice as large as the crystal's primitive cell. That folds the bands, so the next band can be the same one, brought from another wavevector."], "on_the_method": {"known_error": "We have no test on magnets or on bands as narrow as its holes', whose masses depend strongly on the functional and the U, and whose real carriers often hop as small polarons."}}, "run_times": {"this_property": ["r²SCAN+U+rVV10 single point with band energies, 5 runs (24 atoms, 210 k-points, spin-polarised): from 19 s (bands at 152 k-points) to 62 s (bands at 307 k-points) on 16 vCPUs, summing to 2.6 min.", "BoltzTraP2, band interpolation and Boltzmann transport (24 atoms, 6 bands, 689 irreducible k-points): 10 s on 4 vCPUs (Intel Xeon).", "Together these used 42 vCPU-minutes."]}}